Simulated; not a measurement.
{"formula": "BaInIrO6", "space_group": "P312", "property": "electric field gradients and quadrupole couplings", "method": {"name": "r²SCAN", "program": "dft", "known_error": "These runs use the DFT code's usual PAW data, as the ground state did."}, "notes": ["The gradients are for atoms at rest. Vzz is the tensor's principal value of largest size. A coupling is the size of eQVzz/h, for the isotope's tabulated quadrupole moment Q (Stone, IAEA, INDC(NDS)-0833, 2021).", "Spin–orbit coupling is left out, which can move the gradients at and beside In and Ir. In our tests it moved some heavy elements' by next to nothing, and Bi's in Bi₂Se₃ by over half.", "The gradient at Ir depends on how its open d shell is filled, which spin–orbit coupling, left out here, can change. In our tests on four salts of Fe with nearly degenerate d orbitals, the splittings were mostly 1.6 to 3 times too large.", "The remaining notes are on the crystal's structure and ground state.", "Without a U, r²SCAN can turn an insulating oxide or halide with moments into a metal.", "The magnetic orders were compared without spin–orbit coupling, which is strong on Ir, and can change which is lowest.", "r²SCAN can give a metal moments that are too large, or that the real one lacks, and can choose the wrong order."], "caution": "Some of these results are doubtful; see the notes after them.", "structure": {"cell": {"a": 5.464, "c": 5.582}, "sites": [["Ba", "1a", 0, 0, 0], ["In", "1d", "1/3", "2/3", 0.5], ["Ir", "1f", "2/3", "1/3", 0.5], ["O", "6l", 0.4004, 0.0349, 0.6965]], "relaxed_in": "r²SCAN", "starting_structure": "a calculated one from the Alexandria database"}, "values": {"sites": {"Ba": {"Vzz_1e21_V_per_m2": -4.26, "asymmetry": 0.01, "isotope": "137Ba", "quadrupole_coupling_size_MHz": 24.3, "highest_NQR_line_MHz": 12.2}, "In": {"Vzz_1e21_V_per_m2": 5.42, "asymmetry": 0.22, "isotope": "115In", "quadrupole_coupling_size_MHz": 101, "highest_NQR_line_MHz": 16.8}, "Ir": {"Vzz_1e21_V_per_m2": 13.8, "asymmetry": 0.83, "Vzz_axis": "at right angles to c", "isotope": "191Ir", "quadrupole_coupling_size_MHz": 272, "highest_NQR_line_MHz": 151}, "O": {"Vzz_1e21_V_per_m2": 6.71, "asymmetry": 0.16, "isotope": "17O", "quadrupole_coupling_size_MHz": 4.15, "highest_NQR_line_MHz": 1.24}}}, "ground_state": {"method": "r²SCAN", "program": "dft", "energy_above_hull_meV_per_atom": 123, "magnetic_order": "antiferromagnetic"}, "notes_on_the_results": {"notes": ["By Löwdin's projections in the DFT code, Ir's d orbitals hold 6.44 electrons, and dxy + dx²−y² − (dxz + dyz)/2 − dz² is +0.12, with z along the axis of Vzz. These counts move charge from anions to cations, so they compare only between sites with like neighbours, and to about 0.03 electron. A positive imbalance makes Vzz more positive, but uneven p orbitals, which aren't counted, often outweigh it.", "The gradient at Ir is less sure than the known error says.", "At Ba, In and O, a coarser mesh of k-points may change the gradient by up to a quarter, or by 0.04 × 10²¹ V/m² where it is small.", "The gradients are those of the magnetic state, whose order, uneven filling of the orbitals or slight distortion can give a site a gradient or an asymmetry that the structure's symmetry forbids. Where it makes a site's atoms differ, the largest is given. Vzz runs from +5.93 to +6.71 at O. An NQR line leaves out the hyperfine field of that order, which would split it.", "Where the asymmetry is near 1, Vzz's sign and axis say little.", "The remaining notes are on the crystal's structure and ground state.", "In its magnetic order, a distortion strains the crystal by up to 0.5% and shifts atoms by up to 0.03 Å, which is averaged out in the structure that is given."]}, "run_times": {"this_property": ["r²SCAN single point with electric field gradients (18 atoms, 720 k-points, spin-polarised): 2.9 min on 16 vCPUs (Intel Xeon).", "r²SCAN single point with electric field gradients on a coarser k-mesh as a check (18 atoms, 360 k-points, spin-polarised): 53 s on 16 vCPUs (Intel Xeon).", "r²SCAN single point (18 atoms, 384 k-points, spin-polarised): 1.8 min on 16 vCPUs (AMD EPYC).", "Together these used 90 vCPU-minutes."]}}